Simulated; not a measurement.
{"formula": "Hg3BeTe4", "space_group": "I-42m", "property": "large polarons", "method": {"name": "r²SCAN+rVV10, by Fröhlich's model and Feynman's solution of it, from the band masses, the Born charges and the vibrations at Γ, with the response to a field in r²SCAN", "program": "dft", "known_error": "In our tests on six simple semiconductors and halides, the electrons' coupling lay within 20% of the value that follows from measurements in five (listed by Devreese, arXiv:cond-mat/0004497) and was half of it in CuCl (whose measured phonon we took from memory), and holes, edges of d or f bands and compounds of Pb, Bi or Po weren't tested."}, "notes": ["Spin–orbit coupling is left out. Where an edge is made of the levels of Hg or Te, other than s levels, it can change that carrier's mass severalfold, and the other values change with the mass.", "Masses are in electron masses, at the polar phonons' energy from each band edge, and α is the Fröhlich coupling. The model leaves out short-range forces, which can trap a carrier whatever its α.", "The remaining notes are on the crystal's structure and ground state.", "The ground state's two gaps alone don't show whether spin–orbit coupling has inverted the bands.", "With spin–orbit coupling a gap in r²SCAN+rVV10 is usually too narrow, unless the bands are inverted, so it needn't be nearer the real one than the gap without."], "caution": "Some of these results are doubtful; see the notes after them.", "values": {"electron_frohlich_coupling": null, "electron_polaron_binding_meV": null, "electron_polaron_mass_m_e": null, "hole_frohlich_coupling": null, "hole_polaron_binding_meV": null, "hole_polaron_mass_m_e": null, "mean_longitudinal_polar_phonon_meV": null}, "structure": {"cell": {"a": 6.3, "c": 12.514}, "sites": [["Hg", "2a", 0, 0, 0], ["Hg", "4d", 0, 0.5, 0.25], ["Be", "2b", 0, 0, 0.5], ["Te", "8i", 0.2239, 0.2239, 0.3861]], "relaxed_in": "r²SCAN+rVV10", "starting_structure": "a calculated one from the Alexandria database"}, "ground_state": {"method": "r²SCAN+rVV10", "program": "dft", "energy_above_hull_meV_per_atom": 14, "magnetic_order": "none"}, "notes_on_the_results": {"notes": ["A polar vibration is so soft that the coupling depends on small errors in the forces. The lowest polar one lies at 19 cm⁻¹, and its kinetic energy is 75% Hg and 24% Te. Adding (2.5 meV)² to the square of each vibration's energy changes the coupling by more than our limit of 8%.", "ε∞ is 11.64 and ε₀ is 19.2, and 1/ε∞ − 1/ε₀, as a mean over directions, is 0.0339. The longitudinal polar modes that screen most lie between 6 and 17 meV. One mean stands for them only roughly. Of all this, only ε∞ counts as a value.", "Electrons, at Γ: the conductivity mass is 0.043, and α uses ⟨√m⟩² = 0.043. Summed over the polar modes, α is 0.24, and with a mean phonon of 13 meV the length √(ħ/2mω) is 83.6 Å. The polaron is bound by 3.1 meV, and its mass is 0.045. None of these numbers for the electrons counts as a value, since they rest on that soft vibration.", "Holes, at Γ: the conductivity mass is 0.34, and α uses ⟨√m⟩² = 0.29, over 2 bands. Summed over the polar modes, α is 0.63, and with a mean phonon of 13 meV the length √(ħ/2mω) is 32.4 Å. The polaron is bound by 8.0 meV, and its mass is 0.38. With the band's anisotropy, the coupling is taken to add to the polaron's mass as α = 0.73 would in a round band. By direction and band, the masses run from about 0.037 to 1.7 or more, so one mass stands for them only roughly. None of these numbers for the holes counts as a value, since they rest on that soft vibration.", "The lowest vibration at Γ, at 19 cm⁻¹, is too near zero to tell whether the crystal would distort.", "With so narrow a calculated gap, ε∞ and a light band's mass can be far off, and the polarons' values with them.", "The remaining notes are on the crystal's structure and ground state.", "In r²SCAN+rVV10, a gap as narrow as this crystal's is often half the real one, or less."]}, "run_times": {"this_property": ["r²SCAN+rVV10 finite-difference Γ-point phonons with their ground state (8 atoms, 147 k-points): 62 s on 16 vCPUs (AMD EPYC).", "r²SCAN DFPT permittivity and Born charges with their ground state (8 atoms, 147 k-points, further k-points of its own for the field's response): 54 s on 16 vCPUs (AMD EPYC).", "r²SCAN+rVV10 single point with band energies (8 atoms, 5×5×5 k-mesh, bands at 49 k-points): 22 s on 4 vCPUs (AMD EPYC).", "Together these used 32 vCPU-minutes."]}}